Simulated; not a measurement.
{"material": "Ta₂C on Ge(110)", "family": "metallic compounds on silicon and germanium", "design": {"semiconductor": "Ge", "face": "(110)", "contact": "Ta2C"}, "name": "Ta₂C on Ge(110)", "semiconductor": "Ge", "semiconductor_face": "(110)", "contact": "Ta2C", "contact_structure": "relaxed from COD 8101059", "contact_space_group": "P-3m1", "spin": "none, so any magnetic order is left out", "terminating_element": null, "segregated_element": null, "method": "Periodic cells of alternating semiconductor and contact, each with two interfaces and its own orientation of the contact, which takes the strain. The learned potential PET-MAD chose each cell's endings and arrangement. Our DFT code then relaxed all but the semiconductor's middle in r²SCAN (PAW, 480 eV). A barrier joins r²SCAN's Fermi level to the bulk's HSE06 band edges through the electrostatic potential in that middle, with spin–orbit coupling in the valence edge. It and the interface energy are means of the cell's two interfaces. The interface energy is against the bulk semiconductor and the strained contact, whose strain energy is the learned potential's, at the chemical potentials given, which are in the middle of any range that is left free, and against the pure element for any added atoms. That with no reservoir has each cell at the potentials that favour it least, of those that the two crystals allow. A relaxation has settled once its forces are under 0.12 eV/Å and the next step promises under 0.03 eV, or once they are under 0.35 eV/Å and two steps have gained under 0.03 eV.", "check_against_measurements": {"summary": "This method failed its comparison with measurements on such contacts. Against published barriers of 12 compound contacts on Si and Ge, half of them sputtered nitrides and most with one reading, it was 0.30 eV off (root mean square). The difference between two contacts was 0.36 eV off, which is worse than the 0.26 eV of predicting none, and had the right sign in only 7 of 18 pairs that differ by 0.2 eV or more. Three of the nitrides, including the worst miss, had an amorphous layer at the interface, which the calculation lacks, but it fails without them too. SiGe and interface energies are unchecked. So these values are this method's, and aren't known to be a real contact's.", "properties": {}}, "known_limit": "In the comparison with measurements, six of the seven contacts on Ge whose electron barriers were calculated under 0.35 eV measure 0.49 to 0.60 eV. So a low calculated electron barrier on Ge, or a high one for holes, is probably not a real contact's.", "notes": ["every interface is clean and at 0 K; the search lets the outer 3 to 4 Å of each crystal mix, which for a reactive metal can take up most or all of the contact, as that may be only 11 Å thick", "the search is short and can miss the lowest arrangement, and the barriers have no image lowering or band bending", "the k-mesh is shifted to leave out the zone's centre, so states at a band's very edge aren't sampled; a negative barrier means that the Fermi level lies in the band, and its size is rough", "VASP supplied the band edges' small steps from the k-mesh to the true extrema, and the spin–orbit shift"], "caution": "Some of these results are doubtful; see the notes after them.", "electron_barrier_eV": 0.29, "hole_barrier_eV": 0.37, "hse06_band_gap_eV": 0.65, "interface_energy_J_per_m2": 1.3, "interface_energy_with_no_reservoir_J_per_m2": 1.46, "values_are": "means over the cells", "cells_without_a_result": 0, "barrier_standard_error_eV": 0.12, "barrier_standard_error_is": "from these cells' scatter", "chemical_potentials_against_the_elements_eV": {"Ge": 0.0, "Ta": -0.55, "C": -1.1}, "cells": [{"contact_face": "(0001)", "contact_strains_percent": [2.7, -3.7], "area_angstrom2": 91.1, "formula": "C33Ge116Ta66", "electron_barrier_eV": 0.11, "hole_barrier_eV": 0.54, "interface_energy_J_per_m2": 1.08, "k_mesh": [4, 2, 1], "largest_force_eV_per_angstrom": 0.141, "relaxation_settled": false, "thickest_mixed_layer_angstrom": 0.0, "contact_atoms": 99, "contact_atoms_over_3.6_angstrom_from_the_semiconductors": 71, "structure_from_the_learned_potential": {"lattice_angstrom": [[8.027, 0.0, 0.0], [0.0, 11.351, 0.0], [-3.955, 0.737, 43.239]], "species": ["Ta", "Ta", "Ta", "Ta", "Ta", "Ta", "Ta", "Ta", "Ta", "Ta", "Ta", "C", "C", "C", "C", "C", "C", "C", "C", "C", "C", "C", "Ta", "Ta", "Ta", "Ta", "Ta", "Ta", "Ta", "Ta", "Ta", "Ta", "Ta", "Ge", "Ge", "Ge", "Ge", "Ge", "Ge", "Ge", "Ge", "Ge", "Ge", "Ge", "Ge", "Ge", "Ge", "Ge", "Ge", "Ge", "Ge", "Ge", "Ge", "Ge", "Ge", "Ge", "Ge", "Ge", "Ge", "Ge", "Ge", "Ge", "Ge", "Ge", "Ge", "Ge", "Ge", "Ge", "Ge", "Ge", "Ge", "Ge", "Ge", "Ge", "Ge", "Ge", "Ge", "Ge", "Ge", "Ge", "Ge", "Ge", "Ge", "Ge", "Ge", "Ge", "Ge", "Ge", "Ge", "Ge", "Ge", "Ge", "Ge", "Ge", "Ge", "Ge", "Ge", "Ge", "Ge", "Ge", "Ge", "Ge", "Ge", "Ge", "Ge", "Ge", "Ge", "Ge", "Ge", "Ge", "Ge", "Ge", "Ge", "Ge", "Ge", "Ge", "Ge", "Ge", "Ge", "Ge", "Ge", "Ge", "Ge", "Ge", "Ge", "Ge", "Ge", "Ge", "Ge", "Ge", "Ge", "Ge", "Ge", "Ge", "Ge", "Ge", "Ge", "Ge", "Ge", "Ge", "Ge", "Ge", "Ge", "Ge", "Ge", "Ge", "Ge", "Ge", "Ge", "Ta", "Ta", "Ta", "Ta", "Ta", "Ta", "Ta", "Ta", "Ta", "Ta", "Ta", "C", "C", "C", "C", "C", "C", "C", "C", "C", "C", "C", "Ta", "Ta", "Ta", "Ta", "Ta", "Ta", "Ta", "Ta", "Ta", "Ta", "Ta", "Ta", "Ta", "Ta", "Ta", "Ta", "Ta", "Ta", "Ta", "Ta", "Ta", "Ta", "C", "C", "C", "C", "C", "C", "C", "C", "C", "C", "C", "Ta", "Ta", "Ta", "Ta", "Ta", "Ta", "Ta", "Ta", "Ta", "Ta", "Ta"], "cartesian_positions_angstrom": [[3.928, 8.821, -16.956], [6.841, 9.861, -16.935], [0.998, 7.77, -16.934], [1.732, 10.885, -16.925], [6.136, 6.744, -16.924], [3.196, 5.706, -16.91], [7.577, 1.602, -16.904], [4.647, 0.586, -16.906], [5.385, 3.66, -16.895], [0.29, 4.69, -16.892], [2.475, 2.636, -16.882], [2.2, 9.144, -15.696], [4.417, 7.097, -15.694], [5.142, 10.218, -15.679], [7.328, 8.112, -15.669], [0.015, 11.229, -15.668], [5.851, 1.948, -15.651], [1.488, 6.053, -15.641], [6.609, 5.04, -15.626], [3.685, 3.99, -15.624], [2.942, 0.926, -15.622], [0.781, 2.968, -15.618], [2.703, 7.474, -14.47], [5.602, 8.486, -14.464], [3.406, 10.504, -14.459], [7.077, 3.301, -14.429], [0.456, 9.523, -14.416], [4.879, 5.407, -14.413], [1.242, 1.211, -14.386], [6.333, 0.233, -14.382], [1.987, 4.348, -14.332], [7.831, 6.412, -14.332], [4.162, 2.272, -14.301], [6.037, 6.964, -12.394], [4.651, 11.301, -12.307], [1.292, 7.886, -12.286], [0.095, 4.529, -12.275], [3.843, 8.716, -12.269], [1.58, 10.562, -12.239], [2.041, 2.6, -12.236], [6.838, 9.876, -12.178], [3.975, 4.374, -12.177], [5.933, 2.683, -12.143], [0.109, 11.324, -10.213], [1.758, 6.998, -10.022], [3.8, 5.572, -10.013], [2.034, 1.556, -9.986], [5.907, 6.828, -9.98], [7.919, 5.441, -9.96], [6.212, 1.557, -9.951], [4.14, 0.291, -9.934], [0.011, 9.966, -8.116], [4.022, 9.937, -8.112], [6.03, 8.502, -8.112], [1.983, 8.516, -8.076], [3.989, 4.244, -7.984], [2.022, 2.854, -7.953], [6.04, 2.891, -7.951], [0.024, 4.197, -7.919], [6.02, 7.095, -6.02], [6.02, 1.419, -6.02], [2.007, 7.095, -6.02], [2.007, 1.419, -6.02], [0.0, 0.0, -6.02], [0.0, 5.676, -6.02], [4.013, 0.0, -6.02], [4.013, 5.676, -6.02], [0.0, 9.932, -4.013], [0.0, 4.257, -4.013], [4.013, 9.932, -4.013], [4.013, 4.257, -4.013], [2.007, 2.838, -4.013], [2.007, 8.514, -4.013], [6.02, 2.838, -4.013], [6.02, 8.514, -4.013], [2.007, 1.419, -2.007], [2.007, 7.095, -2.007], [6.02, 1.419, -2.007], [6.02, 7.095, -2.007], [4.013, 5.676, -2.007], [4.013, 0.0, -2.007], [0.0, 5.676, -2.007], [0.0, 0.0, -2.007], [4.013, 4.257, 0.0], [4.013, 9.932, 0.0], [0.0, 4.257, 0.0], [0.0, 9.932, 0.0], [6.02, 8.514, 0.0], [6.02, 2.838, 0.0], [2.007, 8.514, 0.0], [2.007, 2.838, 0.0], [6.02, 7.095, 2.007], [6.02, 1.419, 2.007], [2.007, 7.095, 2.007], [2.007, 1.419, 2.007], [0.0, 0.0, 2.007], [0.0, 5.676, 2.007], [4.013, 0.0, 2.007], [4.013, 5.676, 2.007], [0.0, 9.932, 4.013], [0.0, 4.257, 4.013], [4.013, 9.932, 4.013], [4.013, 4.257, 4.013], [2.007, 2.838, 4.013], [2.007, 8.514, 4.013], [6.02, 2.838, 4.013], [6.02, 8.514, 4.013], [2.007, 1.419, 6.02], [2.007, 7.095, 6.02], [6.02, 1.419, 6.02], [6.02, 7.095, 6.02], [4.013, 5.676, 6.02], [4.013, 0.0, 6.02], [0.0, 5.676, 6.02], [0.0, 0.0, 6.02], [6.0, 2.925, 7.988], [8.014, 9.87, 7.99], [4.008, 9.854, 7.993], [2.039, 2.883, 8.003], [0.023, 4.29, 8.061], [6.022, 8.437, 8.073], [4.004, 4.356, 8.085], [1.99, 8.443, 8.091], [7.987, 0.101, 9.833], [5.96, 1.417, 9.891], [2.014, 1.361, 9.906], [4.037, 11.326, 9.926], [6.082, 7.046, 10.151], [0.026, 5.598, 10.178], [3.989, 5.714, 10.191], [1.974, 7.121, 10.223], [0.056, 10.317, 11.935], [4.256, 9.961, 11.938], [5.856, 2.663, 11.976], [3.833, 4.036, 11.99], [2.06, 8.884, 12.015], [1.93, 2.522, 12.029], [6.316, 8.627, 12.027], [7.92, 3.952, 12.043], [1.287, 6.27, 14.182], [4.327, 10.933, 14.182], [2.411, 1.323, 14.218], [7.922, 11.293, 14.273], [4.126, 7.121, 14.293], [3.364, 4.61, 14.32], [5.641, 1.983, 14.328], [6.745, 7.933, 14.334], [7.562, 4.444, 14.38], [1.849, 9.024, 14.421], [3.732, 2.405, 16.339], [5.93, 0.268, 16.337], [0.058, 9.536, 16.351], [1.531, 4.429, 16.391], [0.826, 1.313, 16.39], [7.409, 6.427, 16.4], [2.991, 10.571, 16.401], [5.186, 8.49, 16.425], [6.647, 3.356, 16.457], [2.293, 7.483, 16.468], [4.489, 5.455, 16.5], [4.208, 0.634, 17.599], [1.274, 10.94, 17.624], [6.393, 9.907, 17.633], [2.027, 2.681, 17.637], [7.127, 1.628, 17.648], [0.547, 7.828, 17.66], [3.481, 8.885, 17.679], [4.938, 3.699, 17.685], [2.765, 5.757, 17.692], [5.687, 6.828, 17.699], [7.87, 4.733, 17.71], [2.508, 0.959, 18.889], [7.604, 11.272, 18.898], [5.414, 1.971, 18.9], [4.69, 10.264, 18.9], [1.753, 9.227, 18.914], [0.321, 3.007, 18.918], [6.884, 8.192, 18.924], [3.23, 4.035, 18.933], [1.047, 6.11, 18.938], [6.164, 5.083, 18.943], [3.964, 7.167, 18.959], [5.138, 8.529, 21.358], [2.217, 7.496, 21.361], [7.326, 6.461, 21.365], [5.868, 0.27, 21.35], [2.948, 10.594, 21.347], [0.03, 9.561, 21.355], [6.595, 3.363, 21.359], [3.676, 2.332, 21.356], [0.759, 1.303, 21.35], [4.407, 5.428, 21.366], [1.487, 4.396, 21.364], [6.347, 9.904, 22.62], [3.428, 8.87, 22.617], [0.508, 7.837, 22.623], [7.075, 1.645, 22.621], [4.158, 0.614, 22.619], [1.24, 10.934, 22.617], [7.803, 4.738, 22.627], [4.885, 3.706, 22.628], [1.967, 2.676, 22.624], [5.615, 6.802, 22.625], [2.696, 5.771, 22.627], [6.825, 8.176, 23.883], [3.907, 7.143, 23.884], [0.987, 6.111, 23.891], [7.556, 11.276, 23.88], [4.636, 10.243, 23.879], [1.72, 9.21, 23.879], [0.258, 3.019, 23.891], [5.367, 1.988, 23.891], [2.448, 0.957, 23.884], [6.095, 5.08, 23.895], [3.177, 4.049, 23.897]]}, "structure_relaxed_in_r2scan": {"lattice_angstrom": [[8.027, 0.0, 0.0], [0.0, 11.351, 0.0], [-3.946, 0.432, 43.238]], "species": ["Ta", "Ta", "Ta", "Ta", "Ta", "Ta", "Ta", "Ta", "Ta", "Ta", "Ta", "C", "C", "C", "C", "C", "C", "C", "C", "C", "C", "C", "Ta", "Ta", "Ta", "Ta", "Ta", "Ta", "Ta", "Ta", "Ta", "Ta", "Ta", "Ge", "Ge", "Ge", "Ge", "Ge", "Ge", "Ge", "Ge", "Ge", "Ge", "Ge", "Ge", "Ge", "Ge", "Ge", "Ge", "Ge", "Ge", "Ge", "Ge", "Ge", "Ge", "Ge", "Ge", "Ge", "Ge", "Ge", "Ge", "Ge", "Ge", "Ge", "Ge", "Ge", "Ge", "Ge", "Ge", "Ge", "Ge", "Ge", "Ge", "Ge", "Ge", "Ge", "Ge", "Ge", "Ge", "Ge", "Ge", "Ge", "Ge", "Ge", "Ge", "Ge", "Ge", "Ge", "Ge", "Ge", "Ge", "Ge", "Ge", "Ge", "Ge", "Ge", "Ge", "Ge", "Ge", "Ge", "Ge", "Ge", "Ge", "Ge", "Ge", "Ge", "Ge", "Ge", "Ge", "Ge", "Ge", "Ge", "Ge", "Ge", "Ge", "Ge", "Ge", "Ge", "Ge", "Ge", "Ge", "Ge", "Ge", "Ge", "Ge", "Ge", "Ge", "Ge", "Ge", "Ge", "Ge", "Ge", "Ge", "Ge", "Ge", "Ge", "Ge", "Ge", "Ge", "Ge", "Ge", "Ge", "Ge", "Ge", "Ge", "Ge", "Ge", "Ge", "Ge", "Ta", "Ta", "Ta", "Ta", "Ta", "Ta", "Ta", "Ta", "Ta", "Ta", "Ta", "C", "C", "C", "C", "C", "C", "C", "C", "C", "C", "C", "Ta", "Ta", "Ta", "Ta", "Ta", "Ta", "Ta", "Ta", "Ta", "Ta", "Ta", "Ta", "Ta", "Ta", "Ta", "Ta", "Ta", "Ta", "Ta", "Ta", "Ta", "Ta", "C", "C", "C", "C", "C", "C", "C", "C", "C", "C", "C", "Ta", "Ta", "Ta", "Ta", "Ta", "Ta", "Ta", "Ta", "Ta", "Ta", "Ta"], "cartesian_positions_angstrom": [[3.952, 8.778, -16.967], [6.871, 9.838, -16.919], [1.025, 7.75, -16.931], [1.755, 10.845, -16.929], [6.158, 6.713, -16.939], [3.218, 5.673, -16.93], [7.602, 1.563, -16.91], [4.686, 0.554, -16.904], [5.411, 3.622, -16.917], [0.318, 4.656, -16.916], [2.498, 2.599, -16.895], [2.22, 9.111, -15.71], [4.432, 7.052, -15.723], [5.148, 10.181, -15.694], [7.346, 8.088, -15.683], [0.03, 11.185, -15.671], [5.876, 1.898, -15.647], [1.51, 6.014, -15.669], [6.626, 4.999, -15.686], [3.697, 3.953, -15.656], [2.973, 0.892, -15.66], [0.778, 2.941, -15.658], [2.716, 7.432, -14.48], [5.62, 8.442, -14.485], [3.429, 10.477, -14.499], [7.082, 3.288, -14.438], [0.486, 9.463, -14.387], [4.899, 5.358, -14.448], [1.259, 1.206, -14.418], [6.369, 0.199, -14.319], [1.998, 4.317, -14.349], [7.844, 6.36, -14.378], [4.171, 2.258, -14.287], [5.957, 6.822, -12.455], [4.439, 11.336, -12.34], [1.175, 7.703, -12.374], [0.086, 4.591, -12.327], [3.717, 8.7, -12.301], [0.555, 11.158, -12.362], [2.138, 2.48, -12.263], [6.598, 9.506, -12.142], [3.876, 4.461, -12.257], [6.047, 2.334, -12.255], [0.192, 11.516, -9.982], [1.766, 7.022, -10.054], [3.784, 5.551, -10.03], [2.158, 1.614, -9.932], [5.906, 6.788, -10.016], [7.942, 5.425, -9.974], [6.199, 1.556, -9.927], [4.17, 0.224, -9.929], [0.004, 9.938, -8.086], [4.021, 9.918, -8.101], [6.019, 8.467, -8.139], [1.98, 8.502, -8.078], [3.994, 4.27, -7.975], [2.039, 2.889, -7.912], [6.027, 2.906, -7.944], [0.023, 4.2, -7.92], [6.02, 7.095, -6.02], [6.02, 1.419, -6.02], [2.007, 7.095, -6.02], [2.007, 1.419, -6.02], [0.0, 0.0, -6.02], [0.0, 5.676, -6.02], [4.013, 0.0, -6.02], [4.013, 5.676, -6.02], [0.0, 9.932, -4.013], [0.0, 4.257, -4.013], [4.013, 9.932, -4.013], [4.013, 4.257, -4.013], [2.007, 2.838, -4.013], [2.007, 8.514, -4.013], [6.02, 2.838, -4.013], [6.02, 8.514, -4.013], [2.007, 1.419, -2.007], [2.007, 7.095, -2.007], [6.02, 1.419, -2.007], [6.02, 7.095, -2.007], [4.013, 5.676, -2.007], [4.013, 0.0, -2.007], [0.0, 5.676, -2.007], [0.0, 0.0, -2.007], [4.013, 4.257, 0.0], [4.013, 9.932, 0.0], [0.0, 4.257, 0.0], [0.0, 9.932, 0.0], [6.02, 8.514, 0.0], [6.02, 2.838, 0.0], [2.007, 8.514, 0.0], [2.007, 2.838, 0.0], [6.02, 7.095, 2.007], [6.02, 1.419, 2.007], [2.007, 7.095, 2.007], [2.007, 1.419, 2.007], [0.0, 0.0, 2.007], [0.0, 5.676, 2.007], [4.013, 0.0, 2.007], [4.013, 5.676, 2.007], [0.0, 9.932, 4.013], [0.0, 4.257, 4.013], [4.013, 9.932, 4.013], [4.013, 4.257, 4.013], [2.007, 2.838, 4.013], [2.007, 8.514, 4.013], [6.02, 2.838, 4.013], [6.02, 8.514, 4.013], [2.007, 1.419, 6.02], [2.007, 7.095, 6.02], [6.02, 1.419, 6.02], [6.02, 7.095, 6.02], [4.013, 5.676, 6.02], [4.013, 0.0, 6.02], [0.0, 5.676, 6.02], [0.0, 0.0, 6.02], [6.019, 2.936, 7.975], [8.014, 9.866, 7.986], [3.99, 9.867, 7.989], [2.041, 2.882, 8.008], [0.033, 4.304, 8.059], [6.002, 8.47, 8.048], [4.013, 4.351, 8.079], [1.99, 8.45, 8.077], [7.998, 0.057, 9.856], [5.989, 1.397, 9.837], [2.004, 1.35, 9.907], [4.044, 11.334, 9.92], [6.052, 7.119, 10.127], [-0.004, 5.686, 10.128], [4.007, 5.726, 10.176], [1.999, 7.147, 10.214], [0.078, 10.243, 11.955], [4.245, 10.093, 12.008], [5.87, 2.616, 11.904], [3.862, 4.01, 11.932], [2.113, 8.88, 12.017], [1.829, 2.681, 11.915], [6.267, 8.633, 12.066], [7.829, 4.074, 11.977], [1.451, 6.091, 14.136], [4.174, 11.14, 14.255], [1.973, 1.945, 14.259], [7.96, 11.045, 14.328], [4.321, 6.925, 14.297], [3.603, 4.266, 14.338], [5.85, 1.799, 14.26], [6.856, 7.945, 14.375], [7.459, 4.48, 14.357], [2.06, 8.798, 14.446], [3.847, 2.024, 16.283], [6.029, -0.025, 16.339], [0.178, 9.272, 16.376], [1.653, 4.093, 16.316], [0.947, 0.995, 16.435], [7.539, 6.173, 16.383], [3.116, 10.281, 16.436], [5.314, 8.199, 16.478], [6.762, 3.068, 16.412], [2.405, 7.192, 16.479], [4.597, 5.158, 16.492], [4.327, 0.329, 17.648], [1.398, 10.635, 17.685], [6.513, 9.62, 17.663], [2.149, 2.388, 17.642], [7.244, 1.342, 17.655], [0.681, 7.548, 17.68], [3.593, 8.584, 17.711], [5.053, 3.391, 17.654], [2.876, 5.453, 17.688], [5.805, 6.525, 17.705], [7.991, 4.448, 17.668], [2.615, 0.663, 18.909], [7.706, 10.977, 18.906], [5.524, 1.684, 18.891], [4.804, 9.961, 18.924], [1.869, 8.922, 18.934], [0.421, 2.72, 18.906], [7.0, 7.885, 18.93], [3.339, 3.73, 18.897], [1.154, 5.797, 18.914], [6.269, 4.794, 18.922], [4.072, 6.856, 18.96], [5.217, 8.212, 21.359], [2.288, 7.177, 21.36], [7.403, 6.144, 21.357], [5.939, -0.042, 21.358], [3.023, 10.277, 21.355], [0.102, 9.248, 21.364], [6.671, 3.044, 21.349], [3.752, 2.018, 21.353], [0.835, 0.988, 21.351], [4.481, 5.106, 21.357], [1.563, 4.079, 21.353], [6.414, 9.588, 22.619], [3.499, 8.551, 22.614], [0.579, 7.521, 22.618], [7.146, 1.332, 22.616], [4.227, 0.3, 22.619], [1.31, 10.62, 22.617], [7.877, 4.419, 22.613], [4.958, 3.388, 22.617], [2.038, 2.36, 22.617], [5.689, 6.483, 22.614], [2.768, 5.452, 22.616], [6.887, 7.859, 23.872], [3.976, 6.822, 23.869], [1.055, 5.794, 23.877], [7.622, 10.965, 23.875], [4.7, 9.926, 23.875], [1.788, 8.894, 23.873], [0.325, 2.702, 23.879], [5.432, 1.676, 23.884], [2.514, 0.64, 23.88], [6.165, 4.761, 23.875], [3.242, 3.73, 23.882]]}}, {"contact_face": "(10-11)", "contact_strains_percent": [3.2, 0.8], "area_angstrom2": 91.1, "formula": "C25Ge109Ta60", "electron_barrier_eV": 0.53, "hole_barrier_eV": 0.13, "interface_energy_J_per_m2": 1.56, "rough_electron_barriers_at_the_semiconductors_upper_and_lower_faces_from_the_field_in_its_middle_eV": [0.58, 0.47], "k_mesh": [4, 4, 1], "largest_force_eV_per_angstrom": 0.241, "relaxation_settled": true, "thickest_mixed_layer_angstrom": 0.0, "contact_atoms": 85, "contact_atoms_over_3.6_angstrom_from_the_semiconductors": 53, "structure_from_the_learned_potential": {"lattice_angstrom": [[8.027, 5.676, 0.0], [-8.027, 5.676, 0.0], [-4.081, -1.75, 40.045]], "species": ["Ta", "Ta", "Ta", "Ta", "Ta", "Ta", "Ta", "Ta", "Ta", "Ta", "C", "C", "C", "C", "C", "Ta", "Ta", "Ta", "Ta", "Ta", "Ta", "Ta", "Ta", "Ta", "Ta", "Ge", "Ge", "Ge", "Ge", "Ge", "Ge", "Ge", "Ge", "Ge", "Ge", "Ge", "Ge", "Ge", "Ge", "Ge", "Ge", "Ge", "Ge", "Ge", "Ge", "Ge", "Ge", "Ge", "Ge", "Ge", "Ge", "Ge", "Ge", "Ge", "Ge", "Ge", "Ge", "Ge", "Ge", "Ge", "Ge", "Ge", "Ge", "Ge", "Ge", "Ge", "Ge", "Ge", "Ge", "Ge", "Ge", "Ge", "Ge", "Ge", "Ge", "Ge", "Ge", "Ge", "Ge", "Ge", "Ge", "Ge", "Ge", "Ge", "Ge", "Ge", "Ge", "Ge", "Ge", "Ge", "Ge", "Ge", "Ge", "Ge", "Ge", "Ge", "Ge", "Ge", "Ge", "Ge", "Ge", "Ge", "Ge", "Ge", "Ge", "Ge", "Ge", "Ge", "Ge", "Ge", "Ge", "Ge", "Ge", "Ge", "Ge", "Ge", "Ge", "Ge", "Ge", "Ge", "Ge", "Ge", "Ge", "Ge", "Ge", "Ge", "Ge", "Ge", "Ge", "Ge", "Ge", "Ge", "Ge", "Ge", "Ta", "Ta", "Ta", "Ta", "Ta", "Ta", "Ta", "Ta", "Ta", "Ta", "C", "C", "C", "C", "C", "Ta", "Ta", "Ta", "Ta", "Ta", "Ta", "Ta", "Ta", "Ta", "Ta", "C", "C", "C", "C", "C", "Ta", "Ta", "Ta", "Ta", "Ta", "Ta", "Ta", "Ta", "Ta", "Ta", "C", "C", "C", "C", "C", "Ta", "Ta", "Ta", "Ta", "Ta", "Ta", "Ta", "Ta", "Ta", "Ta", "C", "C", "C", "C", "C"], "cartesian_positions_angstrom": [[0.438, 4.696, -16.841], [3.656, 4.699, -16.84], [-1.145, 10.403, -16.82], [-2.782, 4.72, -16.808], [-5.97, 4.731, -16.772], [2.054, 2.059, -16.414], [-2.765, 7.762, -16.401], [-1.163, 2.082, -16.398], [0.45, 7.78, -16.3], [3.647, 7.781, -16.29], [2.049, 4.005, -15.518], [5.261, 4.06, -15.499], [-1.145, 4.062, -15.467], [0.444, 9.79, -15.431], [-4.351, 4.112, -15.41], [2.054, 5.918, -14.568], [-1.212, 6.036, -14.568], [5.298, 6.013, -14.545], [0.434, 0.385, -14.44], [-4.373, 6.067, -14.41], [0.474, 3.363, -14.16], [-1.195, 9.13, -14.139], [3.649, 3.392, -14.144], [-2.701, 3.472, -14.107], [2.056, 9.285, -13.997], [0.472, 7.39, -13.059], [3.635, 7.347, -13.076], [-1.236, 1.751, -12.669], [-2.706, 7.409, -12.644], [2.039, 1.721, -12.628], [-0.261, 4.953, -12.27], [5.16, 4.518, -12.245], [-0.075, 10.431, -12.129], [-3.888, 4.587, -12.117], [2.267, 4.326, -12.08], [1.98, 8.952, -11.384], [4.153, 5.648, -10.207], [-1.884, 1.502, -10.178], [-6.007, 7.076, -10.134], [-2.187, 7.194, -10.132], [-0.141, 5.846, -9.996], [-4.049, 5.635, -9.908], [-8.005, 5.694, -9.876], [2.042, 7.038, -9.905], [2.023, 2.871, -8.107], [4.02, 4.324, -8.087], [-1.966, 2.835, -8.076], [-0.001, 4.289, -8.068], [-2.061, 8.537, -8.051], [-0.004, 9.87, -7.972], [-3.996, 4.198, -7.962], [2.02, 8.496, -7.95], [2.007, 7.095, -6.02], [-2.007, 7.095, -6.02], [6.02, 7.095, -6.02], [-6.02, 7.095, -6.02], [-4.013, 5.676, -6.02], [0.0, 0.0, -6.02], [0.0, 5.676, -6.02], [4.013, 5.676, -6.02], [-4.013, 4.257, -4.013], [0.0, 9.932, -4.013], [0.0, 4.257, -4.013], [4.013, 4.257, -4.013], [-2.007, 8.514, -4.013], [2.007, 2.838, -4.013], [2.007, 8.514, -4.013], [-2.007, 2.838, -4.013], [-2.007, 7.095, -2.007], [-6.02, 7.095, -2.007], [2.007, 7.095, -2.007], [6.02, 7.095, -2.007], [-8.027, 5.676, -2.007], [4.013, 5.676, -2.007], [-4.013, 5.676, -2.007], [0.0, 5.676, -2.007], [0.0, 9.932, 0.0], [4.013, 4.257, 0.0], [-4.013, 4.257, 0.0], [0.0, 4.257, 0.0], [2.007, 2.838, 0.0], [-2.007, 2.838, 0.0], [-2.007, 8.514, 0.0], [2.007, 8.514, 0.0], [-6.02, 7.095, 2.007], [6.02, 7.095, 2.007], [-2.007, 7.095, 2.007], [2.007, 7.095, 2.007], [4.013, 5.676, 2.007], [0.0, 5.676, 2.007], [-8.027, 5.676, 2.007], [-4.013, 5.676, 2.007], [4.013, 4.257, 4.013], [0.0, 4.257, 4.013], [0.0, 9.932, 4.013], [-4.013, 4.257, 4.013], [-2.007, 2.838, 4.013], [2.007, 8.514, 4.013], [2.007, 2.838, 4.013], [-2.007, 8.514, 4.013], [6.02, 7.095, 6.02], [2.007, 7.095, 6.02], [-6.02, 7.095, 6.02], [-2.007, 7.095, 6.02], [0.0, 5.676, 6.02], [-4.013, 5.676, 6.02], [4.013, 5.676, 6.02], [0.0, 0.0, 6.02], [-2.012, 8.627, 7.957], [2.02, 2.885, 7.972], [1.992, 8.551, 7.978], [-0.043, 4.206, 8.04], [-3.975, 4.203, 8.041], [0.037, 9.984, 8.063], [3.975, 4.32, 8.071], [-2.007, 2.743, 8.084], [-2.015, 7.133, 9.847], [-5.874, 7.114, 9.908], [1.85, 7.106, 9.918], [-3.926, 5.642, 10.034], [-0.107, 5.64, 10.036], [-7.843, 5.649, 10.163], [6.038, 7.041, 10.182], [3.837, 5.655, 10.19], [-3.48, 2.486, 12.039], [-2.024, 8.112, 12.051], [-0.624, 2.48, 12.058], [2.65, 2.423, 12.08], [1.335, 8.098, 12.083], [-0.4, 5.148, 12.492], [-3.675, 5.148, 12.494], [-6.977, 5.114, 12.516], [2.91, 5.108, 12.522], [5.986, 5.11, 12.85], [-0.396, 8.952, 13.961], [4.358, 3.272, 13.962], [1.114, 3.388, 13.985], [2.84, 9.075, 13.999], [-2.046, 3.454, 14.062], [-5.305, 6.419, 14.304], [1.23, 6.419, 14.304], [-2.035, 6.418, 14.302], [-0.422, 0.81, 14.38], [4.368, 6.488, 14.383], [2.753, 2.696, 15.313], [1.202, 8.371, 15.317], [-2.033, 8.352, 15.312], [-0.44, 2.742, 15.373], [-3.636, 2.744, 15.381], [5.99, 4.678, 16.178], [2.779, 4.684, 16.228], [1.174, 10.361, 16.233], [-0.426, 4.719, 16.275], [-3.647, 4.722, 16.28], [-3.645, 7.72, 16.653], [-0.426, 7.72, 16.654], [1.175, 2.064, 16.679], [2.779, 7.739, 16.684], [-2.036, 2.075, 16.706], [1.18, 4.036, 17.633], [-2.034, 4.049, 17.653], [4.391, 4.021, 17.598], [-0.434, 9.697, 17.6], [-5.25, 4.037, 17.636], [-0.431, 0.308, 18.556], [4.387, 5.983, 18.556], [-5.245, 6.0, 18.59], [-2.034, 6.009, 18.606], [1.176, 5.998, 18.59], [-0.428, 3.39, 19.03], [-3.641, 3.39, 19.031], [2.785, 3.378, 19.003], [-2.034, 9.048, 18.983], [1.173, 9.053, 19.005], [2.782, 5.345, 19.951], [-0.43, 5.355, 19.983], [5.994, 5.339, 19.932], [-6.847, 5.345, 19.952], [-3.636, 5.355, 19.983], [1.182, 1.642, 20.888], [-2.033, 1.634, 20.874], [-3.63, 7.325, 20.926], [-0.432, 7.325, 20.928], [2.778, 7.317, 20.89], [1.174, 4.712, 21.351], [-2.033, 4.722, 21.377], [4.389, 4.694, 21.313], [-0.426, 10.369, 21.312], [-5.239, 4.709, 21.352], [4.388, 6.653, 22.264], [1.168, 6.669, 22.307], [-0.425, 0.978, 22.26], [-5.229, 6.67, 22.299], [-2.03, 6.678, 22.339]]}, "structure_relaxed_in_r2scan": {"lattice_angstrom": [[8.027, 5.676, 0.0], [-8.027, 5.676, 0.0], [-4.105, -1.78, 40.009]], "species": ["Ta", "Ta", "Ta", "Ta", "Ta", "Ta", "Ta", "Ta", "Ta", "Ta", "C", "C", "C", "C", "C", "Ta", "Ta", "Ta", "Ta", "Ta", "Ta", "Ta", "Ta", "Ta", "Ta", "Ge", "Ge", "Ge", "Ge", "Ge", "Ge", "Ge", "Ge", "Ge", "Ge", "Ge", "Ge", "Ge", "Ge", "Ge", "Ge", "Ge", "Ge", "Ge", "Ge", "Ge", "Ge", "Ge", "Ge", "Ge", "Ge", "Ge", "Ge", "Ge", "Ge", "Ge", "Ge", "Ge", "Ge", "Ge", "Ge", "Ge", "Ge", "Ge", "Ge", "Ge", "Ge", "Ge", "Ge", "Ge", "Ge", "Ge", "Ge", "Ge", "Ge", "Ge", "Ge", "Ge", "Ge", "Ge", "Ge", "Ge", "Ge", "Ge", "Ge", "Ge", "Ge", "Ge", "Ge", "Ge", "Ge", "Ge", "Ge", "Ge", "Ge", "Ge", "Ge", "Ge", "Ge", "Ge", "Ge", "Ge", "Ge", "Ge", "Ge", "Ge", "Ge", "Ge", "Ge", "Ge", "Ge", "Ge", "Ge", "Ge", "Ge", "Ge", "Ge", "Ge", "Ge", "Ge", "Ge", "Ge", "Ge", "Ge", "Ge", "Ge", "Ge", "Ge", "Ge", "Ge", "Ge", "Ge", "Ge", "Ge", "Ta", "Ta", "Ta", "Ta", "Ta", "Ta", "Ta", "Ta", "Ta", "Ta", "C", "C", "C", "C", "C", "Ta", "Ta", "Ta", "Ta", "Ta", "Ta", "Ta", "Ta", "Ta", "Ta", "C", "C", "C", "C", "C", "Ta", "Ta", "Ta", "Ta", "Ta", "Ta", "Ta", "Ta", "Ta", "Ta", "C", "C", "C", "C", "C", "Ta", "Ta", "Ta", "Ta", "Ta", "Ta", "Ta", "Ta", "Ta", "Ta", "C", "C", "C", "C", "C"], "cartesian_positions_angstrom": [[0.438, 4.691, -16.821], [3.664, 4.697, -16.823], [-1.13, 10.397, -16.811], [-2.782, 4.721, -16.793], [-5.96, 4.731, -16.742], [2.061, 2.055, -16.413], [-2.754, 7.753, -16.416], [-1.161, 2.075, -16.41], [0.471, 7.772, -16.313], [3.65, 7.784, -16.3], [2.051, 3.992, -15.505], [5.263, 4.054, -15.502], [-1.147, 4.065, -15.46], [0.448, 9.785, -15.424], [-4.355, 4.118, -15.404], [2.043, 5.94, -14.619], [-1.226, 6.07, -14.578], [5.332, 6.035, -14.597], [0.425, 0.393, -14.409], [-4.349, 6.073, -14.363], [0.453, 3.358, -14.151], [-1.202, 9.133, -14.15], [3.662, 3.394, -14.154], [-2.717, 3.492, -14.096], [2.052, 9.315, -13.959], [0.464, 7.41, -13.06], [3.648, 7.361, -13.162], [-1.242, 1.765, -12.66], [-2.699, 7.385, -12.631], [2.036, 1.722, -12.617], [-0.275, 4.968, -12.277], [5.126, 4.487, -12.237], [-0.108, 10.438, -12.1], [-3.924, 4.472, -12.047], [2.275, 4.348, -12.119], [1.874, 8.87, -11.372], [4.168, 5.672, -10.126], [-1.887, 1.514, -10.163], [-6.003, 7.054, -10.12], [-2.153, 7.152, -10.124], [-0.101, 5.81, -9.963], [-4.039, 5.627, -9.891], [-8.016, 5.7, -9.847], [2.06, 7.022, -9.841], [2.02, 2.85, -8.105], [4.021, 4.296, -8.061], [-1.982, 2.833, -8.065], [-0.004, 4.261, -8.04], [-2.049, 8.522, -8.057], [-0.004, 9.868, -7.964], [-3.997, 4.205, -7.951], [2.025, 8.514, -7.926], [2.007, 7.095, -6.02], [-2.007, 7.095, -6.02], [6.02, 7.095, -6.02], [-6.02, 7.095, -6.02], [-4.013, 5.676, -6.02], [0.0, 0.0, -6.02], [0.0, 5.676, -6.02], [4.013, 5.676, -6.02], [-4.013, 4.257, -4.013], [0.0, 9.932, -4.013], [0.0, 4.257, -4.013], [4.013, 4.257, -4.013], [-2.007, 8.514, -4.013], [2.007, 2.838, -4.013], [2.007, 8.514, -4.013], [-2.007, 2.838, -4.013], [-2.007, 7.095, -2.007], [-6.02, 7.095, -2.007], [2.007, 7.095, -2.007], [6.02, 7.095, -2.007], [-8.027, 5.676, -2.007], [4.013, 5.676, -2.007], [-4.013, 5.676, -2.007], [0.0, 5.676, -2.007], [0.0, 9.932, 0.0], [4.013, 4.257, 0.0], [-4.013, 4.257, 0.0], [0.0, 4.257, 0.0], [2.007, 2.838, 0.0], [-2.007, 2.838, 0.0], [-2.007, 8.514, 0.0], [2.007, 8.514, 0.0], [-6.02, 7.095, 2.007], [6.02, 7.095, 2.007], [-2.007, 7.095, 2.007], [2.007, 7.095, 2.007], [4.013, 5.676, 2.007], [0.0, 5.676, 2.007], [-8.027, 5.676, 2.007], [-4.013, 5.676, 2.007], [4.013, 4.257, 4.013], [0.0, 4.257, 4.013], [0.0, 9.932, 4.013], [-4.013, 4.257, 4.013], [-2.007, 2.838, 4.013], [2.007, 8.514, 4.013], [2.007, 2.838, 4.013], [-2.007, 8.514, 4.013], [6.02, 7.095, 6.02], [2.007, 7.095, 6.02], [-6.02, 7.095, 6.02], [-2.007, 7.095, 6.02], [0.0, 5.676, 6.02], [-4.013, 5.676, 6.02], [4.013, 5.676, 6.02], [0.0, 0.0, 6.02], [-1.998, 8.636, 7.95], [2.042, 2.908, 7.953], [2.015, 8.554, 7.958], [-0.031, 4.219, 8.047], [-3.952, 4.209, 8.053], [0.067, 9.968, 8.038], [3.997, 4.337, 8.069], [-1.982, 2.745, 8.073], [-1.995, 7.165, 9.845], [-5.832, 7.146, 9.88], [1.854, 7.141, 9.905], [-3.897, 5.663, 10.041], [-0.096, 5.661, 10.044], [-7.765, 5.642, 10.116], [6.14, 6.94, 10.104], [3.866, 5.719, 10.186], [-3.572, 2.57, 12.01], [-2.026, 8.213, 12.026], [-0.709, 2.512, 12.049], [2.663, 2.5, 12.044], [1.329, 8.171, 12.062], [-0.408, 5.163, 12.509], [-3.695, 5.18, 12.521], [-7.017, 5.132, 12.52], [2.946, 5.13, 12.52], [5.96, 5.14, 12.596], [-0.422, 8.965, 13.984], [4.36, 3.279, 13.984], [1.111, 3.382, 13.969], [2.794, 9.096, 14.02], [-2.079, 3.444, 14.06], [-5.326, 6.394, 14.314], [1.229, 6.388, 14.305], [-2.04, 6.384, 14.342], [-0.45, 0.747, 14.396], [4.365, 6.436, 14.409], [2.742, 2.701, 15.296], [1.176, 8.371, 15.31], [-2.046, 8.348, 15.309], [-0.46, 2.73, 15.332], [-3.657, 2.735, 15.359], [5.975, 4.668, 16.207], [2.766, 4.69, 16.24], [1.155, 10.371, 16.253], [-0.444, 4.705, 16.28], [-3.659, 4.713, 16.294], [-3.664, 7.705, 16.645], [-0.435, 7.706, 16.648], [1.158, 2.056, 16.649], [2.763, 7.73, 16.666], [-2.05, 2.055, 16.677], [1.165, 4.016, 17.626], [-2.047, 4.023, 17.643], [4.371, 4.003, 17.605], [-0.448, 9.677, 17.61], [-5.265, 4.018, 17.635], [-0.445, 0.302, 18.552], [4.37, 5.977, 18.552], [-5.26, 5.99, 18.574], [-2.048, 5.994, 18.582], [1.162, 5.986, 18.574], [-0.44, 3.361, 19.005], [-3.654, 3.362, 19.008], [2.767, 3.356, 18.99], [-2.05, 9.027, 18.974], [1.161, 9.032, 18.994], [2.766, 5.32, 19.938], [-0.446, 5.328, 19.956], [5.977, 5.317, 19.924], [-6.864, 5.322, 19.938], [-3.648, 5.33, 19.955], [1.17, 1.615, 20.87], [-2.051, 1.611, 20.864], [-3.641, 7.294, 20.905], [-0.45, 7.291, 20.908], [2.758, 7.291, 20.875], [1.16, 4.672, 21.331], [-2.047, 4.679, 21.342], [4.375, 4.659, 21.297], [-0.445, 10.337, 21.294], [-5.255, 4.672, 21.327], [4.37, 6.627, 22.236], [1.147, 6.645, 22.272], [-0.443, 0.955, 22.229], [-5.241, 6.643, 22.261], [-2.046, 6.656, 22.293]]}}, {"contact_face": "(0001)", "contact_strains_percent": [5.4, -3.2], "area_angstrom2": 68.3, "formula": "C24Ge77Ta48", "electron_barrier_eV": 0.23, "hole_barrier_eV": 0.43, "interface_energy_J_per_m2": 1.26, "k_mesh": [6, 2, 1], "largest_force_eV_per_angstrom": 0.099, "relaxation_settled": true, "thickest_mixed_layer_angstrom": 0.0, "contact_atoms": 72, "contact_atoms_over_3.6_angstrom_from_the_semiconductors": 54, "structure_from_the_learned_potential": {"lattice_angstrom": [[0.0, 5.676, 0.0], [-12.04, 0.0, 0.0], [-3.997, -2.002, 39.19]], "species": ["Ta", "Ta", "Ta", "Ta", "Ta", "Ta", "Ta", "Ta", "C", "C", "C", "C", "C", "C", "C", "C", "Ta", "Ta", "Ta", "Ta", "Ta", "Ta", "Ta", "Ta", "Ge", "Ge", "Ge", "Ge", "Ge", "Ge", "Ge", "Ge", "Ge", "Ge", "Ge", "Ge", "Ge", "Ge", "Ge", "Ge", "Ge", "Ge", "Ge", "Ge", "Ge", "Ge", "Ge", "Ge", "Ge", "Ge", "Ge", "Ge", "Ge", "Ge", "Ge", "Ge", "Ge", "Ge", "Ge", "Ge", "Ge", "Ge", "Ge", "Ge", "Ge", "Ge", "Ge", "Ge", "Ge", "Ge", "Ge", "Ge", "Ge", "Ge", "Ge", "Ge", "Ge", "Ge", "Ge", "Ge", "Ge", "Ge", "Ge", "Ge", "Ge", "Ge", "Ge", "Ge", "Ge", "Ge", "Ge", "Ge", "Ge", "Ge", "Ge", "Ge", "Ge", "Ge", "Ge", "Ge", "Ge", "Ta", "Ta", "Ta", "Ta", "Ta", "Ta", "Ta", "Ta", "C", "C", "C", "C", "C", "C", "C", "C", "Ta", "Ta", "Ta", "Ta", "Ta", "Ta", "Ta", "Ta", "Ta", "Ta", "Ta", "Ta", "Ta", "Ta", "Ta", "Ta", "C", "C", "C", "C", "C", "C", "C", "C", "Ta", "Ta", "Ta", "Ta", "Ta", "Ta", "Ta", "Ta"], "cartesian_positions_angstrom": [[-6.03, 4.978, -16.864], [-7.551, 2.119, -16.845], [-4.509, 2.119, -16.843], [-2.995, 4.957, -16.81], [-9.066, 4.957, -16.812], [-10.561, 2.114, -16.78], [-1.5, 2.114, -16.779], [-0.01, 4.951, -16.762], [-6.03, 3.064, -15.639], [-7.53, 0.242, -15.613], [-4.529, 0.243, -15.611], [-9.048, 3.051, -15.565], [-3.01, 3.052, -15.563], [-1.509, 0.227, -15.517], [-10.55, 0.225, -15.517], [-0.009, 3.066, -15.506], [-7.504, 4.04, -14.423], [-4.555, 4.04, -14.422], [-6.03, 1.214, -14.37], [-9.0, 1.158, -14.329], [-3.056, 1.161, -14.327], [-10.524, 4.006, -14.262], [-1.528, 4.011, -14.263], [-0.008, 1.191, -14.252], [-4.478, 2.328, -12.289], [-6.039, 5.019, -12.299], [-7.594, 2.33, -12.282], [-0.003, 5.06, -12.281], [-10.364, 2.155, -12.242], [-1.72, 2.187, -12.234], [-8.857, 4.681, -12.201], [-3.2, 4.701, -12.209], [-6.017, 1.499, -10.305], [-8.128, 5.702, -10.05], [-3.911, 5.701, -10.04], [-10.136, 1.438, -9.914], [-0.002, 5.62, -9.91], [-1.908, 1.438, -9.91], [-6.019, 2.802, -8.113], [-8.008, 4.256, -8.056], [-4.031, 4.254, -8.051], [-10.024, 2.88, -7.977], [-2.016, 2.879, -7.974], [-0.001, 4.213, -7.956], [-2.007, 1.419, -6.02], [-10.033, 1.419, -6.02], [-6.02, 1.419, -6.02], [0.0, 0.0, -6.02], [-8.027, 0.0, -6.02], [-4.013, 0.0, -6.02], [0.0, 4.257, -4.013], [-8.027, 4.257, -4.013], [-4.013, 4.257, -4.013], [-10.033, 2.838, -4.013], [-6.02, 2.838, -4.013], [-2.007, 2.838, -4.013], [-10.033, 1.419, -2.007], [-6.02, 1.419, -2.007], [-2.007, 1.419, -2.007], [-8.027, 0.0, -2.007], [-4.013, 0.0, -2.007], [0.0, 0.0, -2.007], [-8.027, 4.257, 0.0], [-4.013, 4.257, 0.0], [0.0, 4.257, 0.0], [-6.02, 2.838, 0.0], [-2.007, 2.838, 0.0], [-10.033, 2.838, 0.0], [-6.02, 1.419, 2.007], [-2.007, 1.419, 2.007], [-10.033, 1.419, 2.007], [-4.013, 0.0, 2.007], [0.0, 0.0, 2.007], [-8.027, 0.0, 2.007], [-4.013, 4.257, 4.013], [0.0, 4.257, 4.013], [-8.027, 4.257, 4.013], [-2.007, 2.838, 4.013], [-10.033, 2.838, 4.013], [-6.02, 2.838, 4.013], [-2.007, 1.419, 6.02], [-10.033, 1.419, 6.02], [-6.02, 1.419, 6.02], [0.0, 0.0, 6.02], [-8.027, 0.0, 6.02], [-4.013, 0.0, 6.02], [-4.011, 4.264, 8.053], [-0.35, 4.437, 8.111], [-7.676, 4.435, 8.111], [-2.107, 2.731, 8.07], [-5.916, 2.731, 8.072], [-10.034, 3.935, 8.48], [-10.028, 1.486, 8.672], [-2.312, 1.967, 10.429], [-5.711, 1.962, 10.428], [-0.887, 5.121, 10.46], [-7.132, 5.12, 10.459], [-4.009, 4.738, 10.484], [-11.627, 1.811, 10.574], [-8.434, 1.81, 10.575], [-10.03, 4.662, 10.752], [-4.01, 2.93, 12.462], [-5.514, 5.787, 12.5], [-2.505, 5.788, 12.502], [-7.045, 2.962, 12.556], [-0.975, 2.962, 12.558], [-10.03, 2.834, 12.638], [-11.522, 5.736, 12.637], [-8.536, 5.737, 12.637], [-5.503, 3.891, 13.743], [-2.516, 3.891, 13.744], [-4.01, 1.06, 13.74], [-7.006, 1.059, 13.788], [-1.012, 1.059, 13.79], [-8.524, 3.853, 13.843], [-11.535, 3.853, 13.844], [-10.03, 1.01, 13.876], [-4.01, 4.836, 14.989], [-5.498, 2.0, 15.002], [-2.522, 2.001, 15.003], [-6.992, 4.824, 15.034], [-1.027, 4.825, 15.035], [-11.555, 1.973, 15.074], [-8.504, 1.973, 15.074], [-10.029, 4.792, 15.082], [-1.011, 2.945, 17.464], [-11.543, 5.778, 17.474], [-4.01, 2.947, 17.453], [-2.512, 5.784, 17.455], [-7.009, 2.945, 17.463], [-5.508, 5.784, 17.455], [-10.029, 2.936, 17.479], [-8.516, 5.778, 17.474], [-2.513, 3.888, 18.708], [-1.012, 1.05, 18.709], [-5.506, 3.889, 18.709], [-4.009, 1.051, 18.708], [-8.515, 3.887, 18.71], [-7.007, 1.05, 18.709], [-11.544, 3.887, 18.709], [-10.029, 1.049, 18.71], [-1.011, 4.83, 19.953], [-11.543, 1.995, 19.944], [-4.009, 4.831, 19.964], [-2.512, 1.992, 19.961], [-7.007, 4.83, 19.954], [-5.506, 1.992, 19.961], [-10.029, 4.833, 19.939], [-8.515, 1.994, 19.944]]}, "structure_relaxed_in_r2scan": {"lattice_angstrom": [[0.0, 5.676, 0.0], [-12.04, 0.0, 0.0], [-4.009, -1.766, 39.191]], "species": ["Ta", "Ta", "Ta", "Ta", "Ta", "Ta", "Ta", "Ta", "C", "C", "C", "C", "C", "C", "C", "C", "Ta", "Ta", "Ta", "Ta", "Ta", "Ta", "Ta", "Ta", "Ge", "Ge", "Ge", "Ge", "Ge", "Ge", "Ge", "Ge", "Ge", "Ge", "Ge", "Ge", "Ge", "Ge", "Ge", "Ge", "Ge", "Ge", "Ge", "Ge", "Ge", "Ge", "Ge", "Ge", "Ge", "Ge", "Ge", "Ge", "Ge", "Ge", "Ge", "Ge", "Ge", "Ge", "Ge", "Ge", "Ge", "Ge", "Ge", "Ge", "Ge", "Ge", "Ge", "Ge", "Ge", "Ge", "Ge", "Ge", "Ge", "Ge", "Ge", "Ge", "Ge", "Ge", "Ge", "Ge", "Ge", "Ge", "Ge", "Ge", "Ge", "Ge", "Ge", "Ge", "Ge", "Ge", "Ge", "Ge", "Ge", "Ge", "Ge", "Ge", "Ge", "Ge", "Ge", "Ge", "Ge", "Ta", "Ta", "Ta", "Ta", "Ta", "Ta", "Ta", "Ta", "C", "C", "C", "C", "C", "C", "C", "C", "Ta", "Ta", "Ta", "Ta", "Ta", "Ta", "Ta", "Ta", "Ta", "Ta", "Ta", "Ta", "Ta", "Ta", "Ta", "Ta", "C", "C", "C", "C", "C", "C", "C", "C", "Ta", "Ta", "Ta", "Ta", "Ta", "Ta", "Ta", "Ta"], "cartesian_positions_angstrom": [[-6.023, 4.902, -16.847], [-7.538, 2.048, -16.828], [-4.508, 2.048, -16.828], [-2.991, 4.895, -16.808], [-9.055, 4.894, -16.808], [-10.554, 2.054, -16.783], [-1.493, 2.055, -16.782], [-0.003, 4.886, -16.764], [-6.023, 2.982, -15.626], [-7.529, 0.161, -15.607], [-4.518, 0.162, -15.606], [-9.042, 2.985, -15.576], [-3.004, 2.987, -15.575], [-1.512, 0.167, -15.533], [-10.534, 0.168, -15.534], [-0.003, 3.0, -15.517], [-7.509, 3.954, -14.411], [-4.536, 3.954, -14.41], [-6.023, 1.099, -14.349], [-9.006, 1.116, -14.324], [-3.039, 1.118, -14.323], [-10.514, 3.964, -14.276], [-1.53, 3.966, -14.276], [-0.002, 1.112, -14.284], [-4.522, 2.248, -12.25], [-6.023, 4.861, -12.254], [-7.542, 2.245, -12.249], [-0.001, 4.864, -12.248], [-10.508, 2.152, -12.275], [-1.55, 2.156, -12.274], [-8.817, 4.889, -12.283], [-3.224, 4.901, -12.286], [-6.018, 1.492, -10.183], [-8.106, 5.697, -10.026], [-3.931, 5.698, -10.024], [-10.115, 1.453, -9.941], [0.0, 5.645, -9.906], [-1.925, 1.453, -9.938], [-6.018, 2.836, -8.073], [-8.031, 4.245, -8.039], [-4.007, 4.246, -8.038], [-10.043, 2.866, -7.982], [-1.996, 2.867, -7.981], [0.001, 4.225, -7.961], [-2.007, 1.419, -6.02], [-10.033, 1.419, -6.02], [-6.02, 1.419, -6.02], [0.0, 0.0, -6.02], [-8.027, 0.0, -6.02], [-4.013, 0.0, -6.02], [0.0, 4.257, -4.013], [-8.027, 4.257, -4.013], [-4.013, 4.257, -4.013], [-10.033, 2.838, -4.013], [-6.02, 2.838, -4.013], [-2.007, 2.838, -4.013], [-10.033, 1.419, -2.007], [-6.02, 1.419, -2.007], [-2.007, 1.419, -2.007], [-8.027, 0.0, -2.007], [-4.013, 0.0, -2.007], [0.0, 0.0, -2.007], [-8.027, 4.257, 0.0], [-4.013, 4.257, 0.0], [0.0, 4.257, 0.0], [-6.02, 2.838, 0.0], [-2.007, 2.838, 0.0], [-10.033, 2.838, 0.0], [-6.02, 1.419, 2.007], [-2.007, 1.419, 2.007], [-10.033, 1.419, 2.007], [-4.013, 0.0, 2.007], [0.0, 0.0, 2.007], [-8.027, 0.0, 2.007], [-4.013, 4.257, 4.013], [0.0, 4.257, 4.013], [-8.027, 4.257, 4.013], [-2.007, 2.838, 4.013], [-10.033, 2.838, 4.013], [-6.02, 2.838, 4.013], [-2.007, 1.419, 6.02], [-10.033, 1.419, 6.02], [-6.02, 1.419, 6.02], [0.0, 0.0, 6.02], [-8.027, 0.0, 6.02], [-4.013, 0.0, 6.02], [-4.012, 4.26, 8.047], [-0.322, 4.428, 8.109], [-7.703, 4.428, 8.11], [-2.098, 2.736, 8.069], [-5.926, 2.736, 8.069], [-10.032, 3.874, 8.506], [-10.031, 1.414, 8.622], [-2.341, 2.024, 10.464], [-5.68, 2.023, 10.464], [-0.86, 5.045, 10.487], [-7.162, 5.037, 10.49], [-4.013, 4.78, 10.486], [-11.606, 1.788, 10.597], [-8.453, 1.787, 10.596], [-10.031, 4.573, 10.777], [-4.01, 2.956, 12.483], [-5.521, 5.794, 12.507], [-2.5, 5.793, 12.507], [-7.036, 2.934, 12.591], [-0.985, 2.933, 12.591], [-10.03, 2.795, 12.669], [-11.52, 5.692, 12.668], [-8.542, 5.692, 12.668], [-5.51, 3.878, 13.775], [-2.512, 3.878, 13.776], [-4.011, 1.057, 13.755], [-7.007, 1.036, 13.826], [-1.014, 1.036, 13.826], [-8.522, 3.827, 13.88], [-11.538, 3.826, 13.879], [-10.031, 0.968, 13.916], [-4.011, 4.829, 15.006], [-5.496, 1.982, 15.027], [-2.525, 1.982, 15.027], [-6.991, 4.808, 15.056], [-1.03, 4.807, 15.056], [-11.557, 1.947, 15.096], [-8.504, 1.948, 15.096], [-10.03, 4.763, 15.112], [-1.008, 3.01, 17.478], [-11.54, 5.843, 17.494], [-4.012, 3.018, 17.461], [-2.512, 5.853, 17.467], [-7.015, 3.01, 17.478], [-5.51, 5.853, 17.467], [-10.032, 3.0, 17.496], [-8.522, 5.843, 17.494], [-2.512, 3.961, 18.717], [-1.009, 1.121, 18.721], [-5.51, 3.961, 18.718], [-4.011, 1.123, 18.717], [-8.521, 3.952, 18.726], [-7.013, 1.121, 18.721], [-11.542, 3.952, 18.726], [-10.031, 1.118, 18.729], [-1.012, 4.906, 19.965], [-11.544, 2.064, 19.961], [-4.011, 4.907, 19.972], [-2.514, 2.069, 19.968], [-7.01, 4.907, 19.965], [-5.508, 2.07, 19.968], [-10.031, 4.899, 19.958], [-8.518, 2.063, 19.962]]}}], "notes_on_the_results": {"notes": ["the relaxation of cell 1 stopped before it had settled, so those values aren't a fully relaxed interface's", "at electron barriers under 0.28 eV the Fermi level is inside r²SCAN's own conduction band, whose electrons may hold the barrier up", "the search could add or remove atoms at the chemical potentials given, as if from a reservoir, and the interface energy includes what that gained; had the two crystals been their only source, with pure elements left over, the same cells would give 1.46 J/m², or less if those elements reacted in turn"]}, "run_times": ["structure search with the learned potential PET-MAD, 11 runs (98 to 215 atoms): 418 to 1,232 s each on 16 vCPUs (AMD EPYC, Intel Xeon).", "r²SCAN relaxation in our DFT code (215 atoms): 1,089 s on 60 vCPUs (AMD EPYC).", "r²SCAN single point in our DFT code (215 atoms): 379 s on 60 vCPUs (AMD EPYC).", "r²SCAN relaxation in our DFT code, 2 runs (149 to 194 atoms): 494 to 563 s each on 16 vCPUs (AMD EPYC, Intel Xeon).", "r²SCAN single point in our DFT code (194 atoms): 256 s on 60 vCPUs (AMD EPYC).", "r²SCAN single point in our DFT code (149 atoms): 403 s on 16 vCPUs (Intel Xeon)."]}